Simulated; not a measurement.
{"formula": "Ni2Ge", "space_group": "Pmmn", "property": "plasma frequency and Fermi velocity", "method": {"name": "r²SCAN", "program": "The DFT code and BoltzTraP2 26.3.1", "known_error": "In our tests on 28 metals, its plasma frequencies missed the measured ones by 13% in the median and were mostly too high, most of all in the magnets Fe and FeSn, at 1.7 and 2.6 times the measured."}, "notes": ["BoltzTraP2 interpolated the bands from 444 irreducible k-points. The sums over the Fermi surface are at 300 K, without spin–orbit coupling. The plasma frequency is Drude's, unscreened. All electrons are taken to have one mean free path λ, which isn't calculated. Correlations that make electrons heavier are left out."], "caution": "The crystal's structure or ground state is in some doubt; see the notes after the results.", "structure": {"origin_choice": 2, "cell": {"a": 2.841, "b": 3.818, "c": 6.497}, "sites": [["Ni", "2a", 0.25, 0.25, 0.1138], ["Ni", "2b", 0.25, 0.75, 0.5481], ["Ge", "2a", 0.25, 0.25, 0.758]], "relaxed_in": "r²SCAN", "starting_structure": "a calculated one from the Alexandria database"}, "values": {"plasma_frequency_eV": 4.23, "rms_fermi_velocity_1e5_m_per_s": 4.83, "resistivity_times_mean_free_path_1e-16_ohm_m2": 13.8, "lowest_plasma_frequency_eV": 3.09, "highest_plasma_frequency_eV": 4.93, "resistivity_times_mean_free_path_along_best_axis_1e-16_ohm_m2": 11.1, "resistivity_times_mean_free_path_along_worst_axis_1e-16_ohm_m2": 26.6}, "ground_state": {"method": "r²SCAN", "program": "dft", "energy_above_hull_meV_per_atom": 40, "magnetic_order": "none"}, "notes_on_the_results": {"notes": ["The plasma frequency is 4.93 eV along b, 4.45 along a and 3.09 along c, with a root mean square of 4.23. On their own k-mesh, these sums have 0.34 states per eV and atom at the Fermi level.", "The resistivity times λ is 11.1 × 10⁻¹⁶ Ω m² along b, 11.2 along a and 26.6 along c, with a harmonic mean of 13.8.", "The remaining notes are on the crystal's structure and ground state.", "Another structure of this formula, one from the Materials Project in space group Pnma, lies 38 meV per atom below the crystal."]}, "run_times": {"this_property": ["r²SCAN single point with band energies, 3 runs (6 atoms, 630 k-points): from 12 s (bands at 180 k-points) to 16 s (bands at 444 k-points) on 4 vCPUs (AMD EPYC), summing to 43 s.", "BoltzTraP2, band interpolation and Boltzmann transport, 2 runs (6 atoms, 4 bands): 6 s (180 irreducible k-points) and 7 s (444 irreducible k-points) on 4 vCPUs (AMD EPYC).", "Together these used 3.7 vCPU-minutes."]}}